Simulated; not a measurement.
{"formula": "Mg5RhIn2", "space_group": "I4/mmm", "property": "orbital make-up of the electronic states", "method": {"name": "r²SCAN, with Löwdin's projections of the states", "program": "our DFT code", "known_error": "In our tests on 61 crystals, our DFT code and VASP agreed within 0.05 eV on a centre and 1 point on a share nine times in ten, but another choice of orbitals often changes a share by 10 to 60% of itself, and typically moves a centre by 0.1 eV, or by 0.3 for an early metal's d and 0.7 for a metal's p."}, "notes": ["Our DFT code projects the states on free atoms' orbitals, made orthogonal by Löwdin's method, and our own script averages over energy, so counts and shares are approximate.", "A shell's centre is the mean energy of the middle 80% of its filled states, over all its element's atoms, and its marks are the means around their 10% and 90% points. Its count includes its share of the bonds, so a formally empty shell has one too.", "Energies are from the Fermi level, and states are counted down to −12 eV, or −17 for In 5s and In 5p. A shell may have gaps between its marks, so its centre is a mean and needn't be a level. Weight in a distant band can pull a mark far out, and the centre too.", "Densities of states are of both spins, and are converged to about 5%, except beside narrow peaks and in dips. Those at the Fermi level are averaged over about 0.1 eV, so beside a steep edge they take in its tail.", "These states are calculated without spin–orbit coupling, which would split In 5p."], "caution": "Some of these results are doubtful; see the notes after them.", "values": {"filled_shells": {"Rh 4d": {"electrons_per_atom": 9.0, "centre_eV": -2.03, "lower_mark_eV": -3.1, "upper_mark_eV": -1.0}, "In 5s": {"electrons_per_atom": 1.4, "centre_eV": -5.57, "lower_mark_eV": -8.8, "upper_mark_eV": -1.6}, "In 5p": {"electrons_per_atom": 2.8, "centre_eV": -3.11, "lower_mark_eV": -6.9, "upper_mark_eV": -0.6}}, "states_at_the_fermi_level_per_eV_per_atom": 0.32, "mean_states_per_eV_per_atom_in_ranges_from_the_fermi_level": {"−1.5 to 0 eV": 0.46, "−0.3 to 0 eV": 0.34, "0 to 0.3 eV": 0.33, "0 to 1.5 eV": 0.38}, "shares_at_the_fermi_level_percent": {"In 5p": 28, "Rh 4d": 14, "In 5s": 7, "the rest": 51}, "states_at_the_fermi_level_per_eV_per_atom_of_its_element": {"Rh 4d": 0.37, "In 5s": 0.095, "In 5p": 0.36}}, "structure": {"cell": {"a": 4.404, "c": 16.411}, "sites": [["Mg", "2a", 0, 0, 0], ["Mg", "8g", 0, 0.5, 0.1113], ["Rh", "2b", 0, 0, 0.5], ["In", "4e", 0, 0, 0.2471]], "relaxed_in": "r²SCAN", "starting_structure": "a calculated one from the Alexandria database"}, "ground_state": {"method": "r²SCAN", "program": "our DFT code", "energy_above_hull_meV_per_atom": 90, "magnetic_order": "none"}, "notes_on_the_results": {"notes": ["Within 1.5 eV of the Fermi level the density of states, per eV and atom and averaged over about 0.1 eV, is highest (0.72) at −1.35 eV. It stays above half of that from −1.53 to −0.43 eV, which reaches beyond those 1.5 eV. Within 1.5 eV of the Fermi level it is lowest (0.32) at +0.05 eV.", "The rest of the states lies in shells that aren't named, such as most elements' outer s, or in no orbital, as between the atoms. At the Fermi level it is so large that the named shells are a poor description. Most metals' empty p shells aren't projected on, so their neighbours' counts and shares take in part of that weight."]}, "run_times": {"this_property": ["Our DFT code, r²SCAN single point with density of states (8 atoms, 8×8×8 k-mesh, 16×16×16 k-mesh for the density of states): 24 s on 16 vCPUs (Intel Xeon)."]}}